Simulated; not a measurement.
{"formula": "Zr2Ti4C3As3", "space_group": "C2/c", "property": "electric field gradients and quadrupole couplings", "method": {"name": "r²SCAN", "program": "dft", "known_error": "In our tests on 74 crystals, 83 quadrupole couplings of various elements lay typically 10% from the measured ones, and within 25% four times in five, though small ones can be far off."}, "notes": ["The gradients are for atoms at rest. Vzz is the tensor's principal value of largest size. A coupling is the size of eQVzz/h, for the isotope's tabulated quadrupole moment Q (Stone, IAEA, INDC(NDS)-0833, 2021). A site's number counts its element's sites in the structure's order."], "caution": "Some of these results are doubtful; see the notes after them.", "structure": {"cell": {"a": 9.898, "b": 5.702, "c": 12.637, "beta": 105.09}, "sites": [["Zr", "8f", 0.0486, 0.0829, 0.897], ["Ti", "8f", 0.1146, 0.4172, 0.0929], ["Ti", "8f", 0.2188, 0.417, 0.4071], ["C", "4c", 0.25, 0.25, 0], ["C", "8f", 0.0866, 0.2595, 0.5], ["As", "4e", 0, 0.5597, 0.25], ["As", "8f", 0.1787, 0.0953, 0.2506]], "relaxed_in": "r²SCAN", "starting_structure": "a calculated one from the Open Quantum Materials Database"}, "values": {"sites": {"Zr": {"Vzz_1e21_V_per_m2": -2.75, "asymmetry": 0.19, "isotope": "91Zr", "quadrupole_coupling_size_MHz": 11.7, "highest_NQR_line_MHz": 3.49}, "Ti1": {"Vzz_1e21_V_per_m2": -0.68, "asymmetry": 0.28, "isotope": "49Ti", "quadrupole_coupling_size_MHz": 4.05, "highest_NQR_line_MHz": 0.861}, "Ti2": {"Vzz_1e21_V_per_m2": -0.6, "asymmetry": 0.54, "isotope": "49Ti", "quadrupole_coupling_size_MHz": 3.59, "highest_NQR_line_MHz": 0.745}, "C1": {"Vzz_1e21_V_per_m2": -0.27, "asymmetry": 0.6}, "C2": {"Vzz_1e21_V_per_m2": 0.25, "asymmetry": 0.21}, "As1": {"Vzz_1e21_V_per_m2": -9.41, "asymmetry": 0.85, "Vzz_axis": "at 44° to its shortest bond (to Ti)", "isotope": "75As", "quadrupole_coupling_size_MHz": 70.8, "highest_NQR_line_MHz": 39.4}, "As2": {"Vzz_1e21_V_per_m2": -9.27, "asymmetry": 1.0, "isotope": "75As", "quadrupole_coupling_size_MHz": 69.7, "highest_NQR_line_MHz": 40.2}}}, "ground_state": {"method": "r²SCAN", "program": "dft", "energy_above_hull_meV_per_atom": 97, "magnetic_order": "none"}, "notes_on_the_results": {"notes": ["By Löwdin's projections, As1's p orbital along the axis of Vzz holds 1.37 electrons, and the two across it 1.22 each on average; As2's p orbital along the axis of Vzz holds 1.37 electrons, and the two across it 1.22 each on average. These counts move charge from anions to cations, so they compare only between sites with like neighbours, and to about 0.03 electron. In our tests an imbalance of under 0.2 electron followed the gradient poorly.", "At Zr, Ti1, Ti2, C1 and C2, a coarser mesh of k-points may change the gradient by up to a quarter, or by 0.04 × 10²¹ V/m² where it is small.", "Where the asymmetry is near 1, Vzz's sign and axis say little."]}, "run_times": {"this_property": ["r²SCAN single point with electric field gradients, 2 runs (24 atoms): 19 s (288 k-points) and 94 s (605 k-points) on 16 vCPUs (Intel Xeon).", "r²SCAN single point (24 atoms, 288 k-points): 31 s on 16 vCPUs (Intel Xeon).", "Together these used 38 vCPU-minutes."]}}